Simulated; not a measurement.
{"formula": "SnTe", "space_group": "Pnma", "property": "self-trapping of a carrier as a small polaron", "of": {"carrier": "hole"}, "method": {"name": "r²SCAN+rVV10 supercell at one k-point, searched from several distortions in PBEsol, with the carrier's self-interaction avoided by taking its energy from an orbital of the distorted, neutral cell and its forces from a run with a twentieth of it", "program": "VASP 6.6.1, with our DFT code for the permittivities", "known_error": "In 34 cases in oxides and halides, of which only three were free holes, it agreed with measurement on whether a carrier traps itself."}, "notes": ["A starting distortion around a single atom was calculated for Te and Sn.", "The values leave out spin–orbit coupling."], "caution": "The crystal's structure or ground state is in some doubt; see the notes after the results.", "values": {"trapping_energy_eV": 0.0}, "structure": {"cell": {"a": 12.256, "b": 4.429, "c": 4.748}, "sites": [["Sn", "4c", 0.12, 0.25, 0.0922], ["Te", "4c", 0.358, 0.25, 0.0112]], "relaxed_in": "r²SCAN+rVV10", "starting_structure": "a calculated one from the Open Quantum Materials Database"}, "ground_state": {"method": "r²SCAN+rVV10", "program": "our DFT code", "energy_above_hull_meV_per_atom": 13, "magnetic_order": "none"}, "notes_on_the_results": {"notes": ["The supercell has 48 atoms, and its images lie 9.5 Å apart. In that cell, at one mean-value k-point, away from Γ, VASP relaxed four starting distortions with PBEsol, in which none bound the hole, and then the likeliest of them with r²SCAN+rVV10. In r²SCAN+rVV10, at that k-point, the undistorted cell's highest filled orbital is 64% on Te and 36% on Sn, counting only what lies within spheres about the atoms.", "No self-trapped hole was found. From the likeliest starting structure it spread too far to count as localised in both functionals, even when the forces that it exerts on the atoms were artificially increased. So the trapping energy is given as 0. A large polaron, wider than the cell, isn't ruled out.", "The remaining notes are on the crystal's structure and ground state.", "The crystal lies 13 meV per atom above another structure of this formula, a measured one (COD 4031692) in space group Fm-3m.", "In r²SCAN+rVV10, a gap as narrow as this crystal's is often half the real one, or less."]}, "run_times": {"this_property": ["Our DFT code, r²SCAN single point, 2 runs (8 atoms): 8 s (40 k-points) and 15 s (168 k-points) on 4 vCPUs (AMD EPYC).", "Our DFT code, r²SCAN single point with band energies (8 atoms, 100 k-points, bands at 121 k-points): 8 s on 16 vCPUs (AMD EPYC).", "Our DFT code, r²SCAN single point with band energies, 3 runs (8 atoms, 100 k-points): from 12 s (bands at 26 k-points) to 14 s (bands at 10 k-points) on 4 vCPUs, summing to 38 s.", "Our DFT code, r²SCAN DFPT Γ-point phonons, permittivity and Born charges with their ground state (8 atoms, 168 k-points, further k-points of its own for the field's response): 1.7 min on 16 vCPUs (AMD EPYC)."]}}